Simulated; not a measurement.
{"formula": "B4C", "space_group": "R-3m", "property": "point defect", "of": {"defect": "C vacancy", "site": ["C", "3a", 0, 0, 0]}, "method": {"name": "DD-RSH-CAM supercell at one k-point, with the atoms held where r²SCAN left them after a search in PBEsol, and corrected for its size", "program": "VASP 6.6.1, with our DFT code for the band gap and the permittivities, and pydefect 0.10.1 for the correction", "known_error": "This sort of defect wasn't checked systematically, but donors' levels deeper than 0.1 eV were 0.4 eV from measured ones on average, and anion vacancies' 0.2 eV."}, "notes": ["The remaining notes are on the crystal's structure and ground state.", "A real form can lie above another if it is made at high pressure or temperature. DFT can also misrank two forms, as r²SCAN puts rutile above anatase, and hcp Co above bcc.", "The gap in r²SCAN is typically 20 to 30% too narrow, by our tests."], "caution": "Some of these results are doubtful; see the notes after them.", "structure": {"cell": {"a": 5.632, "c": 12.076}, "sites": [["B", "18h", 0.1079, 0.8921, 0.3861], ["B", "18h", 0.166, 0.834, 0.1404], ["C", "3a", 0, 0, 0], ["C", "6c", 0, 0, 0.1098]], "relaxed_in": "r²SCAN", "starting_structure": "a calculated one from the Alexandria database"}, "values": {"host_band_gap_eV": 2.67, "stable_charges": [0, -1, -2], "transition_levels": [{"charges": "0/-1", "above_valence_band_eV": 1.66, "below_conduction_band_eV": 1.01}, {"charges": "-1/-2", "above_valence_band_eV": 2.53, "below_conduction_band_eV": 0.13}]}, "ground_state": {"method": "r²SCAN", "program": "our DFT code", "energy_above_hull_meV_per_atom": 78, "magnetic_order": "none"}, "notes_on_the_results": {"notes": ["Charges from +2 to −2 were calculated, in a supercell of 120 atoms whose images lie 10.3 Å apart. There, at one mean-value k-point, away from Γ, VASP relaxed 15 defect structures with PBEsol, and then, with r²SCAN, the best at each charge that the defect held. A relaxation stops, often at its first step in the second functional, once it is predicted to gain under 4 meV more in the first or 8 meV in the second, and that gain is counted. One that runs out of steps may have up to 50 meV left. The size correction (after Kumagai and Oba) uses a static permittivity of 7.9 to 10.4 by axis. Of two sites it is on the one that is lowest at a charge of 0, by 1.71 eV in PBEsol. Its other charges were started only there, and on another site its levels may differ.", "VASP then ran DD-RSH-CAM on three of the defect's structures and on the perfect cell, with the atoms held. Those are the states that were stable in r²SCAN or might become so, and the hybrid hasn't tested any other charge. The valence-band top is the perfect cell's highest level, moved by r²SCAN's step from its k-point to the true top, and the gap of 2.7 eV is DD-RSH-CAM's by our DFT code. DD-RSH-CAM's share of exact exchange falls from 100% at short range to 13% at long range, which is the inverse of the crystal's electronic permittivity, and is half way between at 0.3 Å.", "As the Fermi level rises through the gap, the defect's charge goes from 0 to −1, then −2. (0/−1) lies 1.66 eV above the valence-band top and 1.01 eV below the conduction-band bottom. (−1/−2) lies 2.53 eV above the valence-band top and 0.13 eV below the conduction-band bottom. No positive state was found to be stable in the gap.", "Counting from the valence-band top, the study from r²SCAN's energies, in HSE06's gap of 2.5 eV, has (0/−1) at 1.59 eV. That puts (0/−1) 0.94 eV below HSE06's conduction-band bottom.", "At a charge of 0, its 2 nearest C (at first 1.33 Å away) move about 0.25 Å outwards. At a charge of −1, with one unpaired electron and 55% of the atoms' spin on two C, its 2 nearest C (at first 1.33 Å away) move about 0.15 Å outwards. At a charge of −2, its 2 nearest C (at first 1.33 Å away) move about 0.3 Å inwards.", "That near the conduction-band bottom, and at so high a charge, (−1/−2) may not lie in the gap at all, given the error of the correction for the cell's size.", "The remaining notes are on the crystal's structure and ground state.", "The crystal lies 78 meV per atom above another structure of this formula, one from the Materials Project in space group Cm."]}, "run_times": {"this_property": ["Our DFT code, r²SCAN DFPT permittivity and Born charges with their ground state (15 atoms, 175 k-points, further k-points of its own for the field's response): 9 s on 16 vCPUs (AMD EPYC).", "Our DFT code, RPA@r²SCAN dielectric matrix at one q-point with its ground state (15 atoms, 4 k-points, 993 empty bands, 150 eV screening cutoff): 6 s on 16 vCPUs (AMD EPYC).", "Our DFT code, DD-RSH-CAM single point (15 atoms, 80 k-points): 11 s on 16 vCPUs (AMD EPYC).", "Our DFT code, DD-RSH-CAM's screened stand-in single point with band energies (15 atoms, 80 k-points, bands at 5 k-points): 40 s on 16 vCPUs (AMD EPYC).", "Our DFT code, r²SCAN single point (15 atoms, 80 k-points): 3 s on 4 vCPUs (AMD EPYC).", "Our DFT code, HSE06 single point with band energies (15 atoms, 80 k-points, bands at 5 k-points): 31 s on 16 vCPUs (AMD EPYC).", "Our DFT code, r²SCAN single point with band energies (15 atoms, 175 k-points, bands at 4 k-points): 7 s on 4 vCPUs (AMD EPYC).", "Our DFT code, r²SCAN DFPT Γ-point phonons, permittivity and Born charges with their ground state (15 atoms, 175 k-points, further k-points of its own for the field's response): 18 s on 16 vCPUs (AMD EPYC).", "pydefect, finite-size charge corrections, 15 runs: 2 to 4 s each on 4 vCPUs, summing to 33 s.", "Its runs, timed or not, include those on the perfect crystal, and the semilocal search for the defect's structures."]}}